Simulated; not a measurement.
{"fragment": "SiH2N(CH3)2", "formula": "SiC2H8N", "face": "CoSi₂(110)", "about": "Part of a network of reactions for the thermal atomic layer deposition of CoSi2 on itself. The slab was cut from the crystal at rev-vdW-DF2's lattice (a = 5.349 Å), and is 7.6 Å thick, with its lowest 60% of atoms held and Co and Si outermost. In rev-vdW-DF2 its surface energy is 16% above that of the lowest face that was tried, (111), at chemical potentials midway between those of the film's equilibria with its two neighbouring solids. In rev-vdW-DF2's tests of this slab with Cl, CO and an adatom, a finer k-mesh than the energies' moved an energy of adsorption by up to 0.03 eV (1.8%), a wider cell (where the site was the same) by 0.02 eV (1.3%), and more held layers by 0.03 eV (1.8%), where the percentages are of those energies' mean size.", "method": "Plane-wave PAW DFT. rev-vdW-DF2 made the structures and vibrations, from starts that learned potentials proposed, and r²SCAN+rVV10, optB88-vdW and RPBE are single points on those structures. optB88-vdW is close kin to rev-vdW-DF2, so their agreement shows little, and RPBE has no dispersion, so it binds large fragments too weakly. A star marks what is adsorbed. Each fragment is alone in its cell on a clean face, where a film that grows is crowded and rough. Energies are electronic, with no zero-point energy unless they say so. The slab is Co30Si60, with its lowest 54 atoms held, in a cell of 1.21 nm² by 25 Å, with a dipole correction. Its k-mesh is 2×2 shifted for structures and 3×3 shifted for energies, which are extrapolated from a Gaussian smearing of 0.2 eV. Each energy had a search for lower electronic states. rev-vdW-DF2's also tested for a magnet, and the other methods have spin only where it found one. Free molecules and solids were relaxed in rev-vdW-DF2 too, in cells and meshes of their own, and each method has one cutoff for them and the slab. Atoms count as bonded within 1.22 times the sum of their covalent radii plus 0.1 Å, and hollows of different stacking aren't told apart. Wavenumbers are with the slab held still, so by the reduced mass the stretch of a bond to one of its atoms is too low, by up to about half where that atom is much the lighter.", "search": "The learned potential PET-MAD relaxed 112 starts, which were made by docking it at random sites. It then tried 64 changes to the lowest. Another learned potential relaxed 144 more starts. DFT relaxed 5 of the proposed structures.", "known_errors": ["Against 9 binding energies of H, O and small molecules on Ru, Rh and Ir, derived from measurements, the mean absolute error was 0.33 eV (29% of the mean size) in rev-vdW-DF2, 0.49 (43%) in r²SCAN+rVV10, 0.33 (29%) in optB88-vdW and 0.29 (25%) in RPBE. In rev-vdW-DF2, all of them were too strong. RPBE's error is mostly that of NH₃ and two alkanes, which it binds too weakly or not at all. In rev-vdW-DF2, 7 differences between them of over 0.2 eV (0.61 on average) were 25% off, and 100% had the right sign. So rev-vdW-DF2 missed our pass mark (0.2 eV and 25%, with differences under 50% off and 85% right in sign). Trends between faces are barely tested. No measured case had a halogen, a precursor or a large ligand, or was on Mo or a compound.", "A random 75 early fragments were searched again, about three times as hard and from another seed. In rev-vdW-DF2 that found a state over 0.1 eV lower (3% of a mean formation energy) in 6 of them, by at most 0.8 eV. The larger ones among them had had about 50 to 65 starts on PET-MAD, where later ones have 112."], "first_starts_that_became_something_else_on_PET-MAD": {"SiHN(CH3)2* + H*": 18}, "formation_energy_eV": {"reaction": "2 CH4(g) + NH3(g) + SiH4(g) → SiH2N(CH3)2* + 3.5 H2(g)", "rev-vdW-DF2": 0.17, "r²SCAN+rVV10": 0.22, "optB88-vdW": 0.16, "RPBE": 1.76, "range": "1.60 eV, 277% of their mean size (0.06 eV without RPBE)", "signs": "agree"}, "in_rev-vdW-DF2": {"bonded": "N to 1 Si; Si to 1 Co and 1 Si", "bonds_to_the_slab_Å": {"N5–Si(s)": [2.02], "Si10–Co(s)": [2.23], "Si10–Si(s)": [2.77]}, "own_bonds_Å": {"C1–N5": 1.48, "N5–C6": 1.48, "N5–Si10": 1.91, "Si10–H11": 1.5, "Si10–H12": 1.5}, "bader_charge_e": -0.08, "bader_charges_e": {"C1": 0.28, "N5": -1.46, "C6": 0.28, "Si10": 1.98}, "work_function_eV": {"clean": 5.09, "with_it": 4.39}, "d_band_centre_of_the_bonded_atoms_when_clean_eV": -1.17, "largest_move_of_a_slab_atom_Å": 0.24, "wavenumbers_cm-1": "64 87 107 196 213 266 290 301 334 346 448 484 527 664 783 878 943 1006 1073 1103 1142 1201 1382 1408 1414 1425 1435 1443 2084 2092 2911 2913 2983 2989 2996 3010", "poses_and_their_eV_above_it_on_the_structures_mesh": [["N to 1 Si; Si to 1 Co and 1 Si", 0.0], ["Si to 1 Co and 1 Si; H to 1 Co", 0.02], ["N to 1 Co; Si to 1 Co and 1 Si", 0.2]], "structure_Å": "C1 0.00 0.00 2.64; H2 0.03 0.24 3.72; H3 -0.57 0.78 2.12; H4 -0.50 -0.97 2.51; N5 1.38 -0.07 2.12; C6 2.13 -1.13 2.84; H7 3.16 -1.17 2.48; H8 2.13 -0.90 3.92; H9 1.65 -2.10 2.67; Si10 2.18 1.67 2.17; H11 1.26 2.39 3.12; H12 3.42 1.40 2.97; Si(s) 1.66 -0.11 0.12; Co(s) 2.21 2.14 0.00"}, "run_times": ["a search for a fragment's poses with the learned potential PET-MAD (102 atoms): 676 s on 16 vCPUs (AMD EPYC).", "relaxations with a learned potential, and not DFT (102 atoms): 30 s on one shared H100.", "rev-vdW-DF2 relaxation of a slab, 6 runs (90 to 102 atoms): 25 to 256 s each on 16 vCPUs (AMD EPYC, Intel Xeon).", "rev-vdW-DF2 single point on a slab, with a search for lower electronic states, 4 runs (90 to 102 atoms): 59 to 593 s each on 16 vCPUs (AMD EPYC, Intel Xeon).", "r²SCAN+rVV10 single point on a slab, with a search for lower electronic states, 2 runs (90 to 102 atoms): 132 to 267 s each on 16 vCPUs (AMD EPYC, Intel Xeon).", "optB88-vdW single point on a slab, with a search for lower electronic states, 2 runs (90 to 102 atoms): 56 to 154 s each on 16 vCPUs (AMD EPYC, Intel Xeon).", "RPBE single point on a slab, with a search for lower electronic states, 2 runs (90 to 102 atoms): 38 to 55 s each on 16 vCPUs (AMD EPYC).", "rev-vdW-DF2 force constants of an adsorbate by finite differences in the DFT code, 2 runs (102 atoms): 552 to 825 s each on 16 vCPUs (Intel Xeon)."]}